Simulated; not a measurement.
{"formula": "Tl4CdI6", "space_group": "P4/mnc", "property": "relaxed structure and ground state", "method": {"name": "vdW-DF3-opt2", "program": "VASP 6.6.1", "in_general": "The crystal is relaxed with density functional theory in VASP, a plane-wave PAW code, using vdW-DF3-opt2, a nonlocal van der Waals functional, with spin. DFT starts from a learned potential's guess (PET-MAD or PET-OMat) where that lies near the starting structure, and from the starting structure too where the guess goes far. A few collinear magnetic orders are tried wherever a moment survives, and the relaxation keeps the starting symmetry unless such an order lowers it. All this is at 0 K, for perfectly ordered crystals, without zero-point energy, spin–orbit coupling or a Hubbard U. VASP gives the energies, forces and stresses, and our own optimiser moves the atoms and the cell, with the stress corrected for the finite cutoff.", "caveats": ["Spin–orbit coupling, which is left out, may narrow this gap. In our tests on 202 insulators with thallium, pooled over methods from PBE and r²SCAN to hybrids and G₀W₀, it took 0.15 eV off the gap in the median, and up to 1.0."]}, "values": {"volume_Å3_per_atom": 36.48, "density_g_per_cm3": 7.0, "formation_energy_eV_per_atom": -0.631, "band_gap_eV": 1.9, "least_direct_gap_eV": 1.9, "magnetic_order": "none"}, "structure": {"cell": {"a": 9.125, "c": 9.637}, "sites": [["Tl", "8g", 0.1469, 0.6469, 0.25], ["Cd", "2a", 0, 0, 0], ["I", "4e", 0, 0, 0.2958], ["I", "8h", 0.1404, 0.3141, 0]], "relaxed_in": "vdW-DF3-opt2", "starting_structure": "a measured one from the Crystallography Open Database", "before_relaxation": {"space_group": "P4/mnc", "cell": {"a": 9.229, "c": 9.605}, "sites": [["Tl", "8g", 0.1466, 0.6466, 0.25], ["Cd", "2a", 0, 0, 0], ["I", "4e", 0, 0, 0.289], ["I", "8h", 0.1411, 0.3157, 0]]}}, "measured": ["Measured at an unlisted temperature: a = 9.229 Å and c = 9.605 Å (Wang et al., Crystal Growth & Design, 2014; COD 4510234). The relaxed volume is 1.9% smaller. In the measured cell, the relaxed fractional coordinates put every atom within 0.07 Å of its measured place."], "notes_on_the_results": {"notes": ["Relaxed Tl₄CdI₆: space group P4/mnc, 22 atoms in the primitive cell, 36.48 Å³ per atom, 7.00 g/cm³", "Neighbours: Tl has 8 I at 3.45 to 3.88 Å and 1 Tl at 3.79 Å. Cd has 6 I (2 at 2.85 and 4 at 3.14 Å) [CdI₆ octahedron, uneven bonds]. I1 has 1 Cd at 2.85 Å and 4 Tl at 3.52 Å. I2 has 1 Cd at 3.14 Å and 6 Tl (2 at 3.45, 2 at 3.58 and 2 at 3.88 Å).", "Formation energy: −0.631 eV per atom, from hcp Tl (space group P6_3/mmc), hcp Cd (space group P6_3/mmc) and solid I₂ (space group Cmce).", "Magnetism: no moments survive from a start with parallel spins.", "Band gap (vdW-DF3-opt2): 1.90 eV, direct, at Γ. Spin–orbit coupling, which is left out, may narrow this gap. In our tests on 202 insulators with thallium, pooled over methods from PBE and r²SCAN to hybrids and G₀W₀, it took 0.15 eV off the gap in the median, and up to 1.0."]}, "run_times": {"this_calculation": ["VASP, vdW-DF3-opt2 single point (22 atoms, 8 k-points, spin-polarised, light settings): 87 s on 32 vCPUs (AMD EPYC).", "The learned potential PET-OMat, finite-difference Hessian to precondition DFT's relaxation, 2 runs (22 atoms): 9 s each on 4 vCPUs (Intel Xeon).", "VASP, vdW-DF3-opt2 relaxation, 2 runs (22 atoms): 5.0 min (36 k-points, 3 steps) and 5.5 min (8 k-points, 5 steps) on 32 vCPUs (AMD EPYC).", "VASP, vdW-DF3-opt2 single point with band energies (22 atoms, 3×3×3 k-mesh, bands at 57 k-points): 6.0 min on 32 vCPUs (AMD EPYC).", "Together these used 9.6 vCPU-hours."]}}